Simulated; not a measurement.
{"formula": "Mg3Se2S", "space_group": "Cc", "property": "point defect", "of": {"defect": "interstitial H"}, "method": {"name": "HSE06 supercell at one k-point, with the atoms held where r²SCAN+rVV10 left them after a search in PBEsol, and corrected for its size", "program": "VASP 6.6.1, with our DFT code for the band gap and the permittivities, and pydefect 0.10.1 for the correction", "known_error": "Hydrogen's levels were 0.09 eV from measured ones on average in eight semiconductors, though in wide gaps it came out deep where a shallow state is also seen."}, "notes": ["Charges from +1 to −1 were calculated, in a supercell of 48 atoms whose images lie 10.9 Å apart. There, at one mean-value k-point, away from Γ, VASP relaxed eleven defect structures with PBEsol, and then, with r²SCAN+rVV10, the best at each charge that the defect held. A relaxation stops, often at its first step in the second functional, once it is predicted to gain under 4 meV more in the first or 8 meV in the second, and that gain is counted. One that runs out of steps may have up to 50 meV left. The size correction (after Kumagai and Oba) uses a static permittivity of 6.5.", "Only its likeliest places were calculated, so a lower one may have been missed. Only the nearest neighbours are listed, so longer bonds may be left out.", "The remaining notes are on the crystal's structure and ground state.", "The gap in r²SCAN+rVV10 is typically 20 to 30% too narrow, by our tests."], "caution": "Some of these results are doubtful; see the notes after them.", "values": {"host_band_gap_eV": 3.85, "stable_charges": [1, -1], "transition_levels": [{"charges": "+1/-1", "above_valence_band_eV": 2.09, "below_conduction_band_eV": 1.76}]}, "structure": {"cell": {"a": 7.143, "b": 12.379, "c": 7.138, "beta": 109.4}, "sites": [["Mg", "4a", 0, 0.0774, 0], ["Mg", "4a", 0.0032, 0.2436, 0.5133], ["Mg", "4a", 0.0176, 0.4162, 0.0138], ["Se", "4a", 0.3811, 0.0839, 0.1337], ["Se", "4a", 0.3824, 0.2525, 0.6336], ["S", "4a", 0.3818, 0.4186, 0.1342]], "relaxed_in": "r²SCAN+rVV10", "starting_structure": "a calculated one from the Alexandria database"}, "ground_state": {"method": "r²SCAN+rVV10", "program": "our DFT code", "energy_above_hull_meV_per_atom": 39, "magnetic_order": "none"}, "notes_on_the_results": {"notes": ["VASP then ran HSE06 on four of the defect's structures and on the perfect cell, with the atoms held. Those are the states that were stable in r²SCAN or might become so, and the hybrid hasn't tested any other charge. The valence-band top is the perfect cell's highest level, moved by r²SCAN's step from its k-point to the true top, and the gap of 3.8 eV is HSE06's by our DFT code.", "As the Fermi level rises through the gap, the defect's charge goes from +1 to −1. (+1/−1) lies 2.09 eV above the valence-band top and 1.76 eV below the conduction-band bottom. It takes more than one electron at once (negative U), and there the charge 0 lies 0.67 eV higher.", "Counting from the valence-band top, the study from r²SCAN+rVV10's energies, in the same gap, has (+1/−1) at 1.99 eV.", "At a charge of +1, it has 1 S at 1.37 Å. At a charge of −1, it has 4 Mg at 2.11 to 2.31 Å.", "HSE06 often makes so wide a gap too narrow, by a few tenths of an eV or, in the widest, by over 2 eV, so levels may lie further from one edge or both than is given, and one just inside the true gap may be missed."]}, "run_times": {"this_property": ["Our DFT code, r²SCAN single point (12 atoms, 36 k-points): 11 s on 4 vCPUs (Intel Xeon Platinum 8488C).", "Our DFT code, r²SCAN single point (12 atoms, 135 k-points): 3 s on one H100 GPU.", "Our DFT code, r²SCAN single point with band energies, 3 runs (12 atoms): from 11 s (36 k-points, bands at 13 k-points) to 34 s (36 k-points, bands at 78 k-points) on 4 vCPUs, summing to 62 s.", "Our DFT code, HSE06 single point with band energies (12 atoms, 3×3×3 k-mesh, bands at 3 k-points): 65 s on 16 vCPUs (AMD EPYC).", "Our DFT code, r²SCAN DFPT Γ-point phonons, permittivity and Born charges with their ground state (12 atoms, 36 k-points, further k-points of its own for the field's response): 52 s on 16 vCPUs (AMD EPYC).", "pydefect, finite-size charge corrections, 21 runs: 2 to 3 s each on 4 vCPUs, summing to 56 s.", "Its runs, timed or not, include those on the perfect crystal, and the semilocal search for the defect's structures."]}}